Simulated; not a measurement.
{"formula": "CaInGaO4", "space_group": "Cmcm", "property": "dielectric response", "method": {"name": "r²SCAN perturbation theory, at 0 K", "program": "dft", "known_error": "In our tests against measurements, in r²SCAN, electronic permittivities of main-group and closed-shell compounds were typically 4% too high (65 crystals), and static ones under 20 were 4% off (85, mostly measured at room temperature)."}, "notes": ["The indices and the reflectance, at normal incidence, hold well below the gap and above the vibrations, and the polarisability is by Clausius and Mossotti's relation. A single permittivity is a mean over directions, and the single index and the reflectance follow from the mean electronic permittivity. The principal indices are listed lowest first, and the birefringence is their spread.", "Tensors have x along a and y in the plane of a and b, and a Born tensor is that of the atom at its site's listed position, with a row for each direction of the field. An element's sites are numbered in the structure's order.", "The listed frequencies are harmonic, at Γ and transverse, with each degenerate set given once. Stability away from Γ wasn't calculated.", "The remaining notes are on the crystal's structure and ground state.", "The gap of an oxide of Zn, Cd, In or tetravalent Sn in r²SCAN is often half the real one."], "caution": "Some of these results are doubtful; see the notes after them.", "values": {"static_permittivity": 12.2, "electronic_permittivity": 3.69, "ionic_permittivity": 8.46, "refractive_index": 1.92, "principal_refractive_indices": [1.855, 1.929, 1.98], "birefringence": 0.125, "reflectance_below_the_gap": 0.1, "electronic_polarisability_Å3_per_formula_unit": 10.9, "static_permittivity_tensor": [[20.2, 0, 0], [0, 7.86, 0], [0, 0, 8.44]], "electronic_permittivity_tensor": [[3.44, 0, 0], [0, 3.72, 0], [0, 0, 3.92]], "born_charges_e": [{"site": "Ca", "mean": 2.5, "tensor": [[2.69, 0, 0], [0, 2.59, -0.1], [0, 0.04, 2.22]]}, {"site": "In", "mean": 2.96, "tensor": [[2.58, 0, 0], [0, 3.01, 0], [0, 0, 3.28]]}, {"site": "Ga", "mean": 2.64, "tensor": [[2.18, 0, 0], [0, 2.69, 0], [0, 0, 3.05]]}, {"site": "O1", "mean": -2.02, "tensor": [[-1.34, 0, 0], [0, -2.15, -0.07], [0, -0.15, -2.57]]}, {"site": "O2", "mean": -2.03, "tensor": [[-2.38, 0.02, 0], [0.03, -1.99, 0], [0, 0, -1.71]]}], "infrared_active_frequencies_cm-1": [92, 138, 173, 186, 222, 258, 266, 280, 316, 324, 415, 453, 493, 515, 530, 609, 613, 701], "permittivity_that_each_adds": [3.98, 0.04, 0.82, 0.0, 0.0, 0.12, 0.34, 0.13, 0.02, 0.89, 0.29, 0.97, 0.09, 0.35, 0.01, 0.02, 0.37, 0.01], "other_optical_frequencies_cm-1": [12, 79, 96, 119, 143, 189, 234, 245, 263, 282, 294, 344, 422, 432, 471, 499, 506, 525, 613, 632, 671], "highest_polar_longitudinal_frequency_cm-1": 719}, "structure": {"cell": {"a": 6.112, "b": 9.582, "c": 6.583}, "sites": [["Ca", "4a", 0, 0, 0], ["In", "4c", 0, 0.3445, 0.25], ["Ga", "4c", 0, 0.6466, 0.25], ["O", "8f", 0, 0.2428, 0.5227], ["O", "8g", 0.2262, 0.513, 0.25]], "relaxed_in": "r²SCAN", "starting_structure": "a calculated one from the Alexandria database"}, "ground_state": {"method": "r²SCAN", "program": "dft", "energy_above_hull_meV_per_atom": 95, "magnetic_order": "none"}, "notes_on_the_results": {"notes": ["Of the 8.46 that the ions add to the mean permittivity, 3.98 comes from the vibration at 92 cm⁻¹ (kinetic energy 52% O, 37% In and 11% Ga), 0.97 from that at 453 cm⁻¹ (76% O and 16% Ga) and 0.89 from that at 324 cm⁻¹ (69% O and 23% Ca). The polar vibrations' mean frequency, weighted by what each adds and taken over inverse squares, is 126 cm⁻¹.", "The lowest optical vibration's kinetic energy is 57% In, 29% Ga and 14% O, and the highest one's 94% O.", "The lowest frequency is too near zero to tell whether the crystal would distort, since for such a vibration a real one under 20 cm⁻¹ can't be told from an imaginary one.", "The structure's symmetry forbids piezoelectricity."]}, "run_times": {"this_property": ["r²SCAN DFPT Γ-point phonons, permittivity and Born charges with their ground state (14 atoms, 72 k-points, further k-points of its own for the field's response): 56 s on 16 vCPUs (Intel Xeon)."]}}